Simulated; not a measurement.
{"formula": "FrCoBr3", "space_group": "P6_3/mmc", "property": "refractive index and optical absorption", "method": {"name": "r²SCAN+U+rVV10 by independent particles, moved to HSE06's gap, without excitons, local fields, phonons or spin–orbit coupling", "program": "dft", "known_error": "We have no test on magnets, and in our tests on 54 other crystals with direct gaps over 1.2 eV, it missed the refractive index measured below the gap by 3% on average."}, "notes": ["In a magnet one shift for all transitions is crude, and those within an ion's own shell, which colour many such crystals, are missing.", "Spin–orbit coupling, which is left out, narrows the band gap by an estimated 0.11 eV, and may move the onsets by as much.", "The onsets share the error of HSE06's gap. In our tests on 44 magnetic insulators of 3d metals, HSE06 missed the measured gap, mostly an edge of absorption, by 0.7 eV on average, and was usually too wide.", "The remaining notes are on the crystal's structure and ground state.", "Nearly all the compounds of Fr from which the hull is built are copies of like elements' compounds, so a missing competing phase is likelier than usual.", "In our tests on five chlorides and bromides, the gap in r²SCAN with a U was up to 1.5 eV too narrow.", "With spin–orbit coupling a gap in r²SCAN+U+rVV10 is usually too narrow, so it needn't be nearer the real one than the gap without.", "r²SCAN+U+rVV10 can choose the wrong magnetic order, or give one to a crystal that really has none."], "caution": "Some of these results are doubtful; see the notes after them.", "structure": {"cell": {"a": 7.593, "c": 6.286}, "sites": [["Fr", "2c", "1/3", "2/3", 0.25], ["Co", "2a", 0, 0, 0], ["Br", "6h", 0.8415, 0.683, 0.25]], "relaxed_in": "r²SCAN+U+rVV10 (U = 2.3 eV on Co)", "starting_structure": "a guess, made by putting other elements into another crystal's structure, with its cell estimated from like compounds, by learned potentials and a fit to DFT's volumes"}, "values": {"refractive_index_at_long_wavelengths": 1.87, "electronic_permittivity": 3.49, "refractive_index_at_589_nm": 1.91, "refractive_index_at_589_nm_by_polarisation": {"across c": 1.9, "along c": 1.93}, "birefringence_at_long_wavelengths": 0.028, "birefringence_at_589_nm": 0.032, "abbe_number": 30, "onset_of_direct_absorption_at_1_per_μm_eV": 3.94, "onset_above_band_gap_eV": 0.11, "onset_of_direct_absorption_at_10_per_μm_eV": 4.37, "direct_absorption_at_589_nm_per_μm": 0, "efficiency_of_an_ideal_solar_cell_0.5_μm_thick_by_direct_absorption_percent": 0.1}, "ground_state": {"method": "r²SCAN+U+rVV10", "program": "dft", "energy_above_hull_meV_per_atom": 0, "magnetic_order": "antiferromagnetic"}, "notes_on_the_results": {"notes": ["Every transition is moved up by 1.17 eV, which makes the least direct gap 3.85 eV, as in HSE06. The band gap in HSE06 is 3.83 eV, and without phonons nothing is absorbed between the two.", "The transition across r²SCAN+U+rVV10's least direct gap is forbidden or nearly so: its Kane energy 2|p|²/m is under 0.01 eV. The first transition at that point whose mean Kane energy is 1 eV or more lies 2.30 eV higher.", "Some polarisation reaches 1 per μm at 3.91 eV, and at 4.30 eV all of them do, a spread of 0.39 eV. By axis, it is first reached at 3.92 eV across c and 4.30 eV along c.", "Up to 11 eV, the mean ε₂, smoothed by 0.1 eV, has peaks of 0.68 at 4.4 eV, 1.7 at 5.2 eV, 2.7 at 6.7 eV and 5.6 at 8.9 eV.", "The order of its spins splits polarisations that the given structure makes alike, so the spread of the onsets is unsure, and the birefringence may owe something to that order."]}, "run_times": {"this_property": ["HSE06 single point with band energies (20 atoms, 8 k-points, bands at 1 k-point, spin-polarised): 38 s on 32 vCPUs (Intel Xeon).", "r²SCAN+U+rVV10 single point with independent-particle optics, 2 runs (20 atoms, 108 k-points, spin-polarised): 1.9 min (1 k-point for the optics, 65 empty bands) and 55 min (129 empty bands, k·p interpolation between the k-points) on 16 vCPUs (Intel Xeon).", "Together these used 16 vCPU-hours."]}}